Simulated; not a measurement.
{"formula": "ScPd6Cu", "space_group": "P4/mmm", "property": "relaxed structure and formation energy", "method": {"name": "r²SCAN", "program": "dft", "known_error": "On alloys and other crystals with few anions or none in our tests, it missed measured formation enthalpies by 0.05 eV per atom and volumes by 1.5% on average. Its competing phases and elements may have used any of our builds. Put on one zero, their energies agreed within 0.13 meV per atom in nine of ten, but about one magnetic run in fifty ended in another state."}, "notes": ["A learned potential took the relaxation's first steps, and DFT finished it. No distortion of lower symmetry was looked for, except any that an order of spins or orbitals brings, so the crystal may be unstable against one.", "The hull is built from a list of measured and predicted phases of these elements, in the same method. Most of those were relaxed by a learned potential and then loosely by DFT, which in a few left the potential's cell as it was.", "In our tests the cohesive energies of 22 transition metals missed by 0.4 eV per atom on average, and a compound carries its elements' errors in proportion.", "The states at the Fermi level are averaged over about 0.1 eV.", "A label such as Pd1 counts that element's sites, in the structure's order.", "The formation energy is relative to hcp Sc (ferromagnetic in r²SCAN, unlike the real metal; the moments lower that metal by about 40 meV per Sc atom), fcc Pd (ferromagnetic in r²SCAN, unlike the real metal; the moments lower that metal by about 10 meV per Pd atom) and fcc Cu.", "Our list of phases has no other structure of this formula, so none was compared."], "structure": {"cell": {"a": 3.909, "c": 7.826}, "sites": [["Sc", "1a", 0, 0, 0], ["Pd", "1c", 0.5, 0.5, 0], ["Pd", "1d", 0.5, 0.5, 0.5], ["Pd", "4i", 0, 0.5, 0.2571], ["Cu", "1b", 0, 0, 0.5]], "relaxed_in": "r²SCAN", "before_relaxation": {"source": "a calculated one from the Alexandria database", "space_group": "P4/mmm", "cell": {"a": 3.948, "c": 7.942}, "sites": [["Sc", "1a", 0, 0, 0], ["Pd", "1c", 0.5, 0.5, 0], ["Pd", "1d", 0.5, 0.5, 0.5], ["Pd", "4i", 0, 0.5, 0.2564], ["Cu", "1b", 0, 0, 0.5]]}}, "values": {"formation_energy_eV_per_atom": -0.453, "energy_above_hull_meV_per_atom": 33, "cohesive_energy_eV_per_atom": 4.52, "band_gap_eV": 0.0, "states_at_fermi_level_per_eV_per_atom": 0.88, "unenhanced_sommerfeld_coefficient_mJ_per_K2_per_mol_of_atoms": 2.06, "density_g_per_cm3": 10.37, "volume_Å3_per_atom": 14.95, "magnetic_order": "none", "dimensions_of_bonding": 3, "is_polar": false, "nearest_neighbours_Å": {"Pd–Cu": 2.73, "Pd–Pd": 2.73, "Sc–Pd": 2.76}, "neighbours": {"Sc": "12 Pd (4 at 2.76 and 8 at 2.81 Å) [cuboctahedron]", "Pd1": "4 Sc at 2.76 Å and 8 Pd at 2.81 Å [cuboctahedron]", "Pd2": "8 Pd at 2.73 Å and 4 Cu at 2.76 Å [cuboctahedron]", "Pd3": "8 Pd (2 at 2.73, 4 at 2.76 and 2 at 2.81 Å), 2 Cu at 2.73 Å and 2 Sc at 2.81 Å [cuboctahedron]", "Cu": "12 Pd (8 at 2.73 and 4 at 2.76 Å) [cuboctahedron]"}, "shortest_distances_of_other_pairs_Å": {"Sc–Sc": 3.91, "Cu–Cu": 3.91, "Sc–Cu": 3.91}, "lowest_mixture_of_other_formulas": [{"formula": "ScPd5", "space_group": "Cmmm", "share_of_atoms": 0.75, "formation_energy_eV_per_atom": -0.607, "structure_is_from": "OQMD"}, {"formula": "PdCu", "space_group": "Pm-3m", "share_of_atoms": 0.25, "formation_energy_eV_per_atom": -0.124, "structure_is_from": "the Materials Project"}], "energy_above_that_mixture_meV_per_atom": 33}, "notes_on_the_results": {"notes": ["No lower state came from starting with parallel or opposed spins. The first, coarse run had moments, which died in the relaxation."]}, "run_times": {"relaxation_and_ground_state": ["The learned potential PET-MAD, first guess at the structure, which DFT may not use (8 atoms): 9 s on 4 vCPUs (Intel Xeon).", "r²SCAN single point, 12 runs: from 7 s (8 atoms, 294 k-points, light settings) to 36 s (16 atoms, 196 k-points, spin-polarised, light settings) on 4 vCPUs, summing to 2.6 min.", "r²SCAN relaxation, 3 runs (8 atoms): from 8 s (294 k-points, spin-polarised, 4 steps) to 16 s (810 k-points, 6 steps) on 16 vCPUs, summing to 37 s.", "r²SCAN single point with band energies (8 atoms, 384 k-points, bands at 186 k-points): 17 s on 4 vCPUs (Intel Xeon).", "Together these used 22 vCPU-minutes."]}}